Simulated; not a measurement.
{"property": "capture of carriers at a defect's level", "host": "β-Ga₂O₃", "formula": "Ga2O3", "space_group": "C2/m", "defect": "Si on a site of Ga next to Zn on a site of Ga", "symbol": "Si_Ga–Zn_Ga", "level": "(+1/0)", "lies_on": "site 1 of Ga's 2 kinds (4 O at a mean 1.84 Å in the crystal) and site 1 of Ga's 2 kinds (4 O at a mean 1.84 Å in the crystal)", "series": ["Capture at the levels of Si_Ga–Zn_Ga in β-Ga₂O₃", "Capture at the (+1/0) level of Si_Ga in β-Ga₂O₃, alone and with a neighbouring defect", "Capture at the (+1/0) level of Zn_Ga in β-Ga₂O₃, alone and with a neighbouring defect"], "method": "Every value is calculated by DFT, and not measured, in our plane-wave PAW DFT code. Each is under its method's name: the screened hybrid HSE06; DD-r²SCAN, which is r²SCAN with a share of 1/ε∞ = 0.265 of unscreened exact exchange; the middle-range hybrid HISS; or plain r²SCAN, whose gap is too narrow. The cell has 170 sites, on r²SCAN's lattice, with one mean-value k-point and smooth cutoffs centred on 510 eV (HSE06 and HISS) and 540 eV (DD-r²SCAN and r²SCAN). Each charge's start came from a search of many sites, shapes and spins in r²SCAN and HSE06, on an earlier build. HSE06 relaxed those starts. To find two states that a downhill path joins, one charge's structure is then given the other charge and relaxed. Each method relaxed both states at those spins, and followed each along the line through the minima, with closed shells kept unpolarised. Lower electronic states were searched for at both minima's structures, and not at the other points. The points take a looser SCF tolerance than the default, which moved a test's energy by under 0.2 meV. Where the carrier leaves its orbital on the defect, the difference of the two curves is extended as a straight line. Levels have Kumagai and Oba's correction (Phys. Rev. B 89, 195205), and count from that method's own band edges. The ions beyond the cell are added, as a second vibration that a point charge displaces, to the relaxation energies, Huang–Rhys factors, light, barriers and cross-sections. Cross-sections follow Alkauskas, Yan and Van de Walle (Phys. Rev. B 90, 075202), on each method's anharmonic curves. All take HSE06's electron–phonon coupling with the bands within 26 meV of the edge, uncorrected for the cell's charge, and a point charge's Sommerfeld factor at HSE06's harmonic mean mass. That analysis is by our own code. There is no spin–orbit coupling, dispersion term, vibrational entropy or narrowing of the gap by vibrations.", "lab_check": {"result": "This kind missed most of the marks that were set before it was compared with measurements. Only its levels passed. The figures are HSE06's, mostly for Si, Ge and GaN, and no gate oxide or silicon nitride was checked.", "levels": "Passed in HSE06 and DD-r²SCAN, and missed in the other two. 55 of 57 were found, and missed by 0.13 eV on average (10% of the gap), and by up to 0.67. DD-r²SCAN's missed by 0.13, HISS's by 0.18 and r²SCAN's by 0.28. Differences within a host missed by 0.14 eV, which is 90% of their mean size, though those over 0.2 eV had the right sign in 93% of pairs. The only three in oxides (Ga₂O₃ and ZnO) were all about 0.4 eV too shallow (34 to 71% of their depth). HSE06's gaps of GaN and AlN are 8% too narrow, and the other hybrids' 5 to 16% too wide. Oxides' gaps may be further off.", "relaxation_energies": "Missed. 20 were too large by 0.17 eV on average (53% of the measured mean), as an offset and not a factor, and the other hybrids' were larger still. In GaN about 0.07 eV of that comes from how the measured ones are defined. Changes within a host were good to 28%, and those over 0.1 eV had the right sign in 96% of pairs. Ten phonon energies were 37% too low, largely as they leave out the ions beyond the cell.", "light": "Missed. All 16 energies were too low, by 0.45 eV on average (17%; DD-r²SCAN's missed by 12% and HISS's by 11%) and by up to 1.3 in ZnO, though changes over 0.2 eV within a host all had the right sign. Ten widths in GaN were within 11% on average, but their order was unreliable.", "cross_sections": "Missed badly. 30 of 44 got a value. The 16 that release under three times their relaxation energy were off by a median factor of 10, and by up to 10⁵. The other 14 were off by a median factor of about 6,000, and by up to 10¹⁰ or more, nearly all too low, as were all 7 at attractive centres.", "barriers": "Missed. The cross-sections' own had a value for only 11, which missed by 0.02 eV on average, or as much as their size. Of the 16 classical barriers on the curves, 8 were under 0.1 eV, and the rest were 0.12 to 2.3 eV. So a high barrier or a small cross-section here doesn't show that the real capture is slow."}, "known_error": "A random sample, of 69 levels of 25 defects, was repeated in HSE06 in a cell about twice as large, at one k-point. In gaps over 2 eV the levels moved by 0.3% of the gap on average, the relaxation energies by 1.5% of their mean and the barriers by 5% of theirs. In narrower gaps those were 1.3%, 7% and 27%, the last mostly in a few cases. Cross-sections typically moved under twofold, but at worst by over 10⁵ (in Ge). By the later, fuller set of those repeats, about one in nine distances between the minima, and one in seven Huang–Rhys factors, moved by 10% or more. Searching 26 crossings in all coordinates changed their barriers by about 20% of their mean, and lowered 5 by over 0.1 eV. In a small cell, VASP's HSE06 repeated 172 sums of the two relaxation energies to 0.3% of their mean in the wider gaps, and to 0.5% in the narrower. In one more it ended in another electronic state, and was 55% higher. A barrier that rests on an extended curve is rough. Searching 61 defects again, with three times the random moves, found a lower state at 7 of their 183 stable charges (4%).", "definitions": "Q is the mass-weighted distance along the straight line from the higher charge's minimum (x = 0) to the lower's (x = 1). A charge's relaxation energy is its energy at the other's structure above its own minimum. Its phonon energy is from the cell's curvature along Q about that minimum, and its Huang–Rhys factor counts the phonons in its relaxation. A barrier on the curves is the least classical energy at which the two states meet, with the carrier at its band's edge. Tunnelling or a crossing off the line can make a real activation energy far lower, and a repulsive centre's field adds to it. Marcus's is (released − λ)²/4λ, for the mean relaxation energy λ, where the two are within twofold. A capture is inverted if it releases more than the final charge's relaxation energy. Light's energies are vertical ones, between the level and that band's edge. They're given where they lie in the gap and both charges keep the carrier on the defect, and don't show that it glows. A width is at half height, for a Gaussian. It takes one vibration along the line for all those in the cell, and so is narrower than they would give wherever soft and stiff ones both take part. A cross-section is for direct capture by many phonons alone, into one final structure, and is the coefficient over √(3kT/m), with the density-of-states mass. It leaves out capture through excited or hydrogen-like states, other vibrations, Auger capture and light, so a real one can be far larger. The carrier is taken to be in its band, though many oxides trap holes by themselves. A host's atom between the sites, with an empty site beside it, has sometimes just swung aside by about 1 Å, with its bonds whole. A small v is a vacancy.", "notes_with_values_in_HSE06_unless_they_name_another_method": ["In this host HSE06 traps a hole with no defect, about 0.24 eV from its band's edge. So a defect binds one only by as much as its level is deeper than that."], "band_gap_eV": {"HSE06": 4.21, "DD-r²SCAN": 5.54, "HISS": 5.39, "r²SCAN": 3.02}, "level_above_valence_band_eV": {"HSE06": 0.72, "DD-r²SCAN": 1.48, "HISS": 1.28, "r²SCAN": 0.09}, "distance_between_the_minima_u½Å": {"HSE06": 2.4, "DD-r²SCAN": 2.64, "HISS": 2.74, "r²SCAN": 1.7}, "longest_move_of_an_atom_Å": {"HSE06": 0.24, "DD-r²SCAN": 0.2, "HISS": 0.19, "r²SCAN": 0.17}, "part_of_each_relaxation_energy_from_ions_beyond_the_cell_eV": 0.3, "states": [{"charge": 1, "net_spin_μB": 1, "structure_in_HSE06": "One Si lies on a 4-fold site of Ga, with 4 O at 1.62 to 1.66 Å. One Zn lies on a 4-fold site of Ga, with 4 O at 1.88 to 2.02 Å. Those two atoms are 2.95 Å apart.", "relaxation_is_a_rough_one_from_an_extended_curve_in": "HSE06 and r²SCAN", "relaxation_energy_eV": {"HSE06": 1.0, "DD-r²SCAN": 1.19, "HISS": 1.28, "r²SCAN": 0.71}, "phonon_energy_meV": {"HSE06": 34, "DD-r²SCAN": 33, "HISS": 33, "r²SCAN": 27}, "Huang_Rhys_factor": {"HSE06": 24.0, "DD-r²SCAN": 31.0, "HISS": 34.0, "r²SCAN": 19.0}}, {"charge": 0, "net_spin_μB": 0, "structure_in_HSE06": "One Si lies on a 4-fold site of Ga, with 4 O at 1.62 to 1.66 Å. One Zn lies on a 4-fold site of Ga, with 4 O at 1.91 to 1.99 Å. Those two atoms are 3.01 Å apart.", "relaxation_energy_eV": {"HSE06": 1.35, "DD-r²SCAN": 1.44, "HISS": 1.5, "r²SCAN": 0.86}, "phonon_energy_meV": {"HSE06": 39, "DD-r²SCAN": 39, "HISS": 39, "r²SCAN": 40}, "Huang_Rhys_factor": {"HSE06": 31.0, "DD-r²SCAN": 33.0, "HISS": 35.0, "r²SCAN": 18.0}}], "electron_capture": {"reaction": "Si_Ga–Zn_Ga(+1) + e⁻ → Si_Ga–Zn_Ga(0)", "centre": "attractive", "energy_released_eV": {"HSE06": 3.48, "DD-r²SCAN": 4.07, "HISS": 4.11, "r²SCAN": 2.93}, "Marcus's_barrier_eV": {"HSE06": 1.14, "DD-r²SCAN": 1.44, "HISS": 1.33, "r²SCAN": 1.46}, "emitted_light_eV": {"HSE06": 2.14, "DD-r²SCAN": 2.63, "HISS": 2.61, "r²SCAN": 2.07}, "its_width_at_0_K_eV": {"HSE06": 0.63, "DD-r²SCAN": 0.61, "HISS": 0.61, "r²SCAN": 0.57}, "absorbed_light_that_frees_the_carrier_eV": {"DD-r²SCAN": 5.26}, "doubts_on_the_cross_section": "The coupling along the line is very weak, as it is where symmetry forbids it, so other vibrations, or a band just past the edge, may carry the capture. An attractive centre often captures much faster through its hydrogen-like states.", "direct_multiphonon_cross_section_at_300_K_cm²": {"HSE06": 1.3e-24, "DD-r²SCAN": "under 1e-24", "HISS": "under 1e-24", "r²SCAN": 1.1e-24}, "in_HSE06": {"coupling_eV_per_u½Å": 0.0011, "coupling_taken_at": "Si_Ga–Zn_Ga(+1)", "Sommerfeld_factor_at_300_K": 7.7, "coefficient_at_300_K_cm³_per_s": 3e-17, "cross_section_cm²": {"150 K": "under 1e-24", "450 K": 2.4e-23}}}, "hole_capture": {"reaction": "Si_Ga–Zn_Ga(0) + h⁺ → Si_Ga–Zn_Ga(+1)", "centre": "neutral", "energy_released_eV": {"HSE06": 0.72, "DD-r²SCAN": 1.48, "HISS": 1.28, "r²SCAN": 0.09}, "barrier_rests_on_an_extended_curve_in": "HSE06, DD-r²SCAN and r²SCAN", "barrier_on_the_curves_eV": {"HSE06": 0.02, "DD-r²SCAN": 0.02, "HISS": 0.0}, "Marcus's_barrier_eV": {"HSE06": 0.04, "DD-r²SCAN": 0.0, "HISS": 0.0, "r²SCAN": 0.16}, "emitted_light_eV": {"DD-r²SCAN": 0.28}, "absorbed_light_that_frees_the_carrier_eV": {"HSE06": 2.07, "DD-r²SCAN": 2.91, "HISS": 2.78, "r²SCAN": 0.95}, "doubts_on_the_cross_section": "A value over 1.1e-14 cm² passes what s-wave scattering allows at 300 K, so it only shows that the capture is very fast.", "direct_multiphonon_cross_section_at_300_K_cm²": {"HSE06": 5.2e-15, "DD-r²SCAN": 8.1e-15, "HISS": 1.4e-14, "r²SCAN": 2.8e-17}, "its_range_among_the_hybrids_in_decades": 0.4, "in_HSE06": {"coupling_eV_per_u½Å": 0.021, "coupling_taken_at": "Si_Ga–Zn_Ga(+1)", "Sommerfeld_factor_at_300_K": 1.0, "coefficient_at_300_K_cm³_per_s": 3.1e-08, "cross_section_cm²": {"150 K": 7.3e-15, "450 K": 4.2e-15}, "its_activation_energy_near_300_K_eV": -0.01}}, "agreement_between_methods": {"the_level_lies": {"in the gap's lower half": "HSE06, DD-r²SCAN, HISS and r²SCAN"}, "the_lower_barrier_on_the_curves_is": {"the hole's": "HSE06, DD-r²SCAN, HISS and r²SCAN"}, "the_electron's_capture_is": {"inverted": "HSE06, DD-r²SCAN, HISS and r²SCAN"}, "the_hole's_capture_is": {"not inverted": "HSE06, HISS and r²SCAN", "inverted": "DD-r²SCAN"}, "range_of_λ_among_the_hybrids_as_percent_of_its_mean": 17}, "atoms_in_HSE06": {"orbital_that_takes_the_carrier": "By Löwdin's projections at x = 0.5 and one k-point, which can make like atoms differ, it has 62% on O7 (mostly p) and 17% on O8 (mostly p), and 4% on the half of the atoms that is furthest from the defect.", "bonds_and_near_distances_that_change_most_Å_from_+1_to_0": ["O7–O8 2.42 → 2.81", "O7–Ga3 2.029 → 1.870", "Ga1–O7 1.910 → 1.805", "O7–Zn1 2.024 → 1.924", "Ga2–O8 2.009 → 1.944", "Ga3–O10 1.946 → 2.010", "Ga3–O9 2.069 → 2.114"], "columns": "atom | place at x = 0, in Å from the defect's middle | move to x = 1, in Å | moments at x = 0 and 1, in μB | Bader charges likewise", "nearest_atoms": ["Si1 | 0.07 1.47 0.00 | 0.00 -0.01 0.00 | 0.00 0.00 | 3.29 3.29", "Zn1 | -0.07 -1.47 0.00 | 0.09 -0.08 0.01 | 0.01 0.00 | 1.36 1.35", "O1 | 0.99 0.17 0.28 | 0.01 0.00 0.00 | 0.00 0.00 | -1.52 -1.53", "O2 | -0.37 1.46 -1.59 | 0.00 0.00 0.00 | 0.00 0.00 | -1.54 -1.54", "O3 | 0.94 2.85 0.25 | 0.00 0.00 0.00 | 0.00 0.00 | -1.51 -1.51", "O4 | -1.18 1.48 1.10 | 0.00 0.00 0.00 | 0.00 0.00 | -1.54 -1.54", "O5 | -0.42 -1.59 -1.83 | -0.02 0.01 0.00 | 0.01 0.00 | -1.32 -1.33", "O6 | -1.38 -1.59 1.39 | 0.02 0.00 0.00 | 0.00 0.00 | -1.33 -1.33", "O7 | 1.00 -3.13 0.47 | 0.07 0.00 -0.14 | 0.69 0.00 | -0.86 -1.33", "Ga1 | -0.02 -4.67 0.01 | 0.09 0.08 0.00 | 0.01 0.00 | 1.98 1.98", "O8 | 0.49 -3.12 2.83 | -0.06 0.00 0.24 | 0.20 0.00 | -1.22 -1.34", "Ga2 | -1.51 -3.10 2.70 | 0.04 0.00 0.01 | 0.00 0.00 | 2.05 2.05", "Ga3 | 3.02 -3.10 0.66 | -0.10 0.00 -0.05 | 0.01 0.00 | 2.05 2.04", "O9 | 2.80 -4.63 2.04 | -0.02 -0.02 0.01 | 0.00 0.00 | -1.34 -1.35", "O10 | 4.85 -3.09 1.31 | -0.05 0.00 0.00 | 0.00 0.00 | -1.35 -1.34"]}, "curves_in_HSE06": {"columns": "x | Q in u½Å | the cell's energy in eV above its own minimum, of Si_Ga–Zn_Ga(+1) | of Si_Ga–Zn_Ga(0). Brackets mark a point that the curve leaves out, as one charge's electrons are changing their state there or before it, and a dash one that wasn't obtained.", "points": ["-1.61 | -3.87 | 2.635 | (7.061)", "-1.23 | -2.95 | 1.428 | 5.335", "-0.83 | -2.00 | 0.620 | 3.602", "0.00 | 0.00 | 0.000 | 1.049", "0.25 | 0.60 | 0.049 | 0.589", "0.50 | 1.20 | 0.189 | 0.261", "0.75 | 1.80 | 0.400 | 0.065", "1.00 | 2.40 | (0.643) | 0.000", "1.37 | 3.28 | (0.908) | 0.142", "1.75 | 4.21 | – | 0.606", "2.14 | 5.13 | – | 1.408", "2.53 | 6.08 | – | 2.611"]}, "host_crystal": {"primitive_cell_Å": ["0.0000 3.0398 0.0000", "-1.3888 0.0000 5.6410", "6.1283 -1.5199 0.0022"], "supercell_matrix": [[-2, -2, -1], [-4, 1, 0], [1, -1, -2]], "nearest_image_Å": 12.6, "means_over_directions_in_r²SCAN": {"optical_permittivity": 3.78, "static_permittivity": 11.0, "mean_longitudinal_optical_phonon_meV": 80}, "masses_of_one_band_and_valley_in_HSE06": {"electron": {"density_of_states": 0.27, "harmonic_mean": 0.27}, "hole": {"density_of_states": 3.7, "harmonic_mean": 3.6}}}, "run_times": ["HSE06 relaxation and search for lower electronic states in our DFT code, 3 runs (170 atoms): 25 to 32 s each on one H100.", "HSE06 in our DFT code: both charges' relaxations, the points of both curves, and the searches for lower electronic states (170 atoms): 203 s on one H100.", "HSE06 relaxation of the perfect supercell, and band edges in the primitive cell, in our DFT code (170 atoms): 19 s on one H200.", "HSE06 electron–phonon couplings with the band edges in our DFT code (170 atoms): 171 s on one H100.", "DD-r²SCAN in our DFT code: both charges' relaxations, the points of both curves, and the searches for lower electronic states (170 atoms): 309 s on one H100.", "DD-r²SCAN relaxation of the perfect supercell, and band edges in the primitive cell, in our DFT code (170 atoms): 17 s on one H200.", "HISS in our DFT code: both charges' relaxations, the points of both curves, and the searches for lower electronic states (170 atoms): 291 s on one H100.", "HISS relaxation of the perfect supercell, and band edges in the primitive cell, in our DFT code (170 atoms): 51 s on one H200.", "r²SCAN in our DFT code: both charges' relaxations, the points of both curves, and the searches for lower electronic states (170 atoms): 951 s on 32 vCPUs (AMD EPYC 9755).", "r²SCAN relaxation of the perfect supercell, and band edges in the primitive cell, in our DFT code (170 atoms): 20 s on 32 vCPUs (AMD EPYC)."]}